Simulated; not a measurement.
{"formula": "BaCaGa4O8", "space_group": "Imm2", "property": "doping limits", "method": {"name": "r²SCAN supercells of the charged native defects, at one k-point, corrected for their size, and set against HSE06's band edges", "program": "VASP 6.6.1, with our DFT code for the band edges and the permittivity, and pydefect 0.10.1 for the correction", "known_error": "Where two crystals' limits differed by 0.75 eV or more, the one with the lower value had reached the higher measured carrier density in 26 of 26 p-type pairs, mostly against three oxides, and 36 of 47 n-type ones, and in wide gaps the limits can be too hopeful by 0.7 eV or more."}, "notes": ["The limits are from vacancies of Ba, Ca, Ga and O; interstitial Ba, Ca, Ga and O; the antisites O on Ba, O on Ca, O on Ga, Ba on O, Ca on O, Ga on O, Ga on Ba, Ga on Ca and Ca on Ga. Net charges are in brackets, with any spin. With its electrons paired, each is taken at its usual charges, or, if it has none, at growing charges of both signs, up to one that is too great for it, and beyond 4 only as far as its ions' full charges lead. Unpaired electrons are tried where one of those states has a level for them. A listed state needn't be the defect's stable one anywhere in the gap, and at a high charge may include carriers that the host traps beside it. The supercell has 56 atoms, and its images lie 9.7 Å apart. There, at one mean-value k-point, away from Γ, VASP relaxed 140 defect structures with PBEsol, and then, with r²SCAN, each defect's best at each charge that it held. A relaxation stops, often at its first step in the second functional, once it is predicted to gain under 4 meV more in the first or 8 meV in the second, and that gain is counted. One that runs out of steps may have up to 50 meV left. The size correction (after Kumagai and Oba) uses a static permittivity of 10.9 to 11.9 by axis.", "A limit is the Fermi level at which the first of these native defects costs nothing, and says nothing of whether a dopant dissolves or is shallow.", "Aligned by the mean electrostatic potential, HSE06's valence-band top lies 0.77 eV below r²SCAN's, and its conduction-band bottom 0.34 eV above r²SCAN's, whose gap is 3.81 eV with the supercell's settings. HSE06 can make a gap this wide too narrow, and both limits too hopeful. In our tests the limits were up to 0.7 eV too hopeful in main-group oxides and nitrides, and the gaps fell shortest in salts, while those of titanates and a tantalate were about right. The chemical potentials are bounded by the crystal's competing phases, calculated in our DFT code with r²SCAN at 0 K, and by O₂ at 1000 K and 1 bar, with free energies from CODATA and the NIST-JANAF tables. Any lower form of its own formula is ignored.", "The remaining notes are on the crystal's structure and ground state.", "The gap in r²SCAN is typically 20 to 30% too narrow, by our tests."], "values": {"host_band_gap_eV": 4.93, "p_type_limit_above_valence_band_eV": null, "n_type_limit_below_conduction_band_eV": null, "growth_for_these_limits": "the best for each doping"}, "structure": {"cell": {"a": 8.235, "b": 9.185, "c": 5.159}, "sites": [["Ba", "2a", 0, 0, 0], ["Ca", "2b", 0, 0.5, 0.4207], ["Ga", "8e", 0.2084, 0.3325, 0.9495], ["O", "4c", 0.1925, 0, 0.5633], ["O", "4d", 0, 0.3262, 0.0786], ["O", "8e", 0.2047, 0.3345, 0.5918]], "relaxed_in": "r²SCAN", "starting_structure": "a measured one from the Crystallography Open Database"}, "ground_state": {"method": "r²SCAN", "program": "our DFT code", "energy_above_hull_meV_per_atom": 0, "magnetic_order": "none"}, "notes_on_the_results": {"notes": ["p-type limit: not settled, since the whole cell rearranged around Ga on O (5+), which might pin first. The structures that did settle put it at 1.22 eV or more, counted from the valence-band top into the gap. With the Fermi level at that value, interstitial Ga (3+) and interstitial Ca (2+) cost nothing. This is with chemical potentials, counted from the elements at 0 K, of −5.47 eV for Ba, −5.65 eV for Ca, −3.66 eV for Ga and −1.10 eV for O, in equilibrium with O₂ gas at 1000 K and 1 bar and solid Ba₂Ga₆O₁₁ from the Materials Project.", "In that growth, with the Fermi level at the valence-band top, the formation energies, in the order in which the donors would pin it, are −3.66 eV for interstitial Ga (3+), −2.44 eV for interstitial Ca (2+), −2.12 eV for the O vacancy (2+), −3.09 eV for Ba on O (4+), −1.34 eV for Ca on O (3+, spin 1/2), −1.77 eV for Ga on O (4+, spin 1/2), −0.33 eV for interstitial Ba (2+), −0.47 eV for Ga on O (3+), −0.14 eV for Ga on Ca (+), −0.25 eV for interstitial Ga (2+, spin 1/2), 0.12 eV for Ba on O (3+, spin 1/2), 0.20 eV for Ca on O (2+), 1.42 eV for Ga on Ba (2+, spin 1/2), 1.21 eV for Ga on Ba (+), 3.91 eV for O on Ga (3+), 2.84 eV for Ba on O (2+), 2.95 eV for Ga on O (2+, spin 1/2), 3.89 eV for O on Ga (2+, spin 1/2), 2.48 eV for interstitial Ga (+), 4.79 eV for O on Ga (+, spin 1), 5.80 eV for Ga on O (+) and 6.14 eV for O on Ba (+, spin 1/2). Where a defect costs more at a greater charge, by these energies it never takes that charge with the Fermi level in the gap. For a lower form of Ba on O (2+), Ca on O (4+) and a lower form of Ga on O (2+, spin 1/2) there is only a rough estimate from PBEsol, by which each would pin the Fermi level later. Interstitial Ga (3+) has 5 O at 1.93 to 2.01 Å, and 2 O atoms have moved 0.8 to 0.9 Å towards it.", "n-type limit: not settled, since the atoms didn't settle around one form of O on Ca (4−), which might pin first. The structures that did settle put it at −0.12 eV or more, counted from the conduction-band bottom into the gap. Only with the Fermi level at that value would interstitial O (2−) cost nothing. This is with chemical potentials, counted from the elements at 0 K, of −2.60 eV for Ba, −2.79 eV for Ca, 0.00 eV for Ga and −3.65 eV for O, in equilibrium with elemental Ga, solid BaGa₂O₄ (structure by analogy) and solid CaO from the Materials Project. The limit depends on how stable solid BaGa₂O₄ really is, for which only a predicted structure was used.", "In that growth, with the Fermi level at the conduction-band bottom, the formation energies, in the order in which the acceptors would pin it, are 0.24 eV for interstitial O (2−), 0.67 eV for the Ba vacancy (2−), 2.11 eV for O on Ca (4−), 2.06 eV for the Ga vacancy (3−), 1.40 eV for the Ca vacancy (2−), 3.52 eV for O on Ga (5−), 3.28 eV for O on Ba (4−), 0.85 eV for Ca on Ga (−), 4.92 eV for O on Ga (4−, spin 1/2), 1.31 eV for Ga on Ba (−), 4.18 eV for O on Ca (3−, spin 1/2), 2.87 eV for Ga on O (2−, spin 1/2), 4.90 eV for O on Ba (3−, spin 1/2), 6.13 eV for O on Ga (3−), 2.05 eV for Ga on Ca (−), 4.22 eV for the Ga vacancy (2−, spin 1/2), 4.61 eV for Ca on O (2−), 2.50 eV for Ga on O (−), 2.72 eV for interstitial O (−, spin 1/2), 5.91 eV for O on Ba (2−), 6.79 eV for O on Ca (2−), 7.96 eV for O on Ga (2−, spin 1/2), 5.75 eV for the Ca vacancy (−, spin 1/2), 8.60 eV for O on Ba (−, spin 1/2), 8.95 eV for O on Ca (−, spin 1/2) and 9.89 eV for O on Ga (−). Where a defect costs more at a greater charge, by these energies it never takes that charge with the Fermi level in the gap. For Ba on O (2−), Ba on O (4−), a lower form of Ca on O (2−), Ca on O (4−), Ca on O (−) and Ga on O (3−) there is only a rough estimate from PBEsol, by which each would pin the Fermi level later. Interstitial O (2−) has 4 Ga at 2.13 Å, 2 Ca at 2.29 to 2.70 Å and 2 O at 2.50 Å.", "O on Ba (2+), O on Ca (2+), O on Ca (+) and the Ba vacancy (−) are left out, since each doesn't hold that charge here, and takes electrons from the valence band or from distant atoms. Whether a defect holds a charge was tested only in PBEsol or r²SCAN, so a state that is left out might be held with the Fermi level between r²SCAN's band edge and HSE06's. A hole or an electron in a wide orbital that is made of a band's own states is taken to move with that band's edge from r²SCAN to HSE06. The formation energies above include that change, which is 0.77 eV for O on Ba (+, spin 1/2), 0.77 eV for Ga on Ba (2+, spin 1/2) and 0.77 eV for the Ca vacancy (−, spin 1/2)."]}, "run_times": {"this_property": ["Our DFT code, r²SCAN single point (14 atoms, 45 k-points): 12 s on 4 vCPUs (Intel Xeon).", "Our DFT code, HSE06 single point with band energies (14 atoms, 32 k-points, bands at 1 k-point): 92 s on 16 vCPUs (Intel Xeon).", "Our DFT code, r²SCAN single point with band energies (14 atoms, 144 k-points, bands at 4 k-points): 12 s on 4 vCPUs (AMD EPYC).", "Our DFT code, r²SCAN DFPT Γ-point phonons, permittivity and Born charges with their ground state (14 atoms, 45 k-points, further k-points of its own for the field's response): 32 s on 16 vCPUs (AMD EPYC).", "pydefect, finite-size charge corrections, 191 runs: 2 to 4 s each on 4 vCPUs, summing to 7.7 min.", "Our DFT code, r²SCAN DFPT permittivity and Born charges with their ground state (14 atoms, 45 k-points, further k-points of its own for the field's response): 12 s on 16 vCPUs (AMD EPYC).", "Our DFT code, RPA@r²SCAN dielectric matrix at one q-point with its ground state (14 atoms, 3 k-points, 814 empty bands, 150 eV screening cutoff): 18 s on 16 vCPUs (Intel Xeon).", "Our DFT code, DD-RSH-CAM single point (14 atoms, 32 k-points): 47 s on 16 vCPUs (Intel Xeon).", "Our DFT code, DD-RSH-CAM's screened stand-in single point with band energies (14 atoms, 32 k-points, bands at 1 k-point): 72 s on 16 vCPUs (Intel Xeon).", "Its runs, timed or not, include those on the perfect crystal, and any on an element, but not those behind its hull of competing phases."]}}